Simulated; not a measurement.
{"formula": "Ca3YRh8", "space_group": "R3m", "property": "orbital make-up of the electronic states", "method": {"name": "r²SCAN, with Löwdin's projections of the states", "program": "our DFT code", "known_error": "In our tests on 61 crystals, our DFT code and VASP agreed within 0.05 eV on a centre and 1 point on a share nine times in ten, but another choice of orbitals often changes a share by 10 to 60% of itself, and typically moves a centre by 0.1 eV, or by 0.3 for an early metal's d and 0.7 for a metal's p."}, "notes": ["Our DFT code projects the states on free atoms' orbitals, made orthogonal by Löwdin's method, and our own script averages over energy, so counts and shares are approximate.", "A shell's centre is the mean energy of the middle 80% of its filled states, over all its element's atoms, and its marks are the means around their 10% and 90% points. Its count includes its share of the bonds, so a formally empty shell has one too.", "Energies are from the Fermi level, and states are counted down to −12 eV, or −17 for Y 4d. A shell may have gaps between its marks, so its centre is a mean and needn't be a level. Weight in a distant band can pull a mark far out, and the centre too.", "Densities of states are of both spins, and are converged to about 5%, except beside narrow peaks and in dips. Those at the Fermi level are averaged over about 0.1 eV, so beside a steep edge they take in its tail.", "The rest of the states lies in shells that aren't named, such as most elements' outer s, or in no orbital, as between the atoms. Most metals' empty p shells aren't projected on, so their neighbours' counts and shares take in part of that weight.", "The empty d shell of Ca is projected on for the shares, and not for the counts.", "The d shells of Ca and Y are wide enough to take in part of the neighbours' states, so their weight in the filled states and at the Fermi level can be too high."], "structure": {"cell": {"a": 5.306, "c": 25.948}, "sites": [["Ca", "3a", 0, 0, 0], ["Ca", "3a", 0, 0, 0.1237], ["Ca", "3a", 0, 0, 0.4966], ["Y", "3a", 0, 0, 0.6231], ["Rh", "3a", 0, 0, 0.3109], ["Rh", "3a", 0, 0, 0.8108], ["Rh", "9b", 0.1662, 0.8338, 0.8948], ["Rh", "9b", 0.1672, 0.8328, 0.3934]], "relaxed_in": "r²SCAN", "starting_structure": "a calculated one from the Alexandria database"}, "values": {"filled_shells": {"Y 4d": {"electrons_per_atom": 2.0, "centre_eV": -2.29, "lower_mark_eV": -4.0, "upper_mark_eV": -0.7}, "Rh 4d": {"electrons_per_atom": 8.4, "centre_eV": -2.24, "lower_mark_eV": -4.0, "upper_mark_eV": -0.5}}, "states_at_the_fermi_level_per_eV_per_atom": 0.92, "mean_states_per_eV_per_atom_in_ranges_from_the_fermi_level": {"−1.5 to 0 eV": 1.44, "−0.3 to 0 eV": 1.14, "0 to 0.3 eV": 0.57, "0 to 1.5 eV": 0.55}, "shares_at_the_fermi_level_percent": {"Rh 4d": 89, "Ca 3d": 3, "Y 4d": 2, "the rest": 6}, "states_at_the_fermi_level_per_eV_per_atom_of_its_element": {"Ca 3d": 0.11, "Y 4d": 0.2, "Rh 4d": 1.22}}, "ground_state": {"method": "r²SCAN", "program": "our DFT code", "energy_above_hull_meV_per_atom": 0, "magnetic_order": "none"}, "notes_on_the_results": {"notes": ["Within 1.5 eV of the Fermi level the density of states, per eV and atom and averaged over about 0.1 eV, is highest (2.32) at −0.60 eV. Within 1.5 eV of the Fermi level it is lowest (0.38) at the upper end of that range."]}, "run_times": {"this_property": ["Our DFT code, r²SCAN single point with density of states, 2 runs (12 atoms, 8×8×8 k-mesh, 15×15×15 k-mesh for the density of states): 77 to 81 s each on 16 vCPUs (AMD EPYC).", "Of these, the runs added for the analysis of the shells (methods run: r²SCAN) used 22 vCPU-minutes.", "Of these, the runs added for the analysis of the Fermi level (methods run: r²SCAN) used 21 vCPU-minutes.", "A calculation may also rest on runs that weren't added for it."]}}